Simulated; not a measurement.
{"formula": "V3Rh2Pt3", "space_group": "Immm", "property": "electric field gradients and quadrupole couplings", "method": {"name": "r²SCAN", "program": "dft", "known_error": "These runs use the DFT code's usual PAW data, as the ground state did."}, "notes": ["The gradients are for atoms at rest. Vzz is the tensor's principal value of largest size. A coupling is the size of eQVzz/h, for the isotope's tabulated quadrupole moment Q (Stone, IAEA, INDC(NDS)-0833, 2021). A site's number counts its element's sites in the structure's order.", "Spin–orbit coupling is left out, which can move the gradients at and beside Pt. In our tests it moved some heavy elements' by next to nothing, and Bi's in Bi₂Se₃ by over half.", "The gradients are those of the magnetic state, whose order, uneven filling of the orbitals or slight distortion can give a site a gradient or an asymmetry that the structure's symmetry forbids. Where it makes a site's atoms differ, the largest is given. An NQR line leaves out the hyperfine field of that order, which would split it.", "The remaining notes are on the crystal's structure and ground state.", "r²SCAN can give a metal moments that are too large, or that the real one lacks, and can choose the wrong order.", "r²SCAN's large moments on V made several metals' volumes over 5% too large in our tests."], "caution": "Some of these results are doubtful; see the notes after them.", "structure": {"cell": {"a": 3.803, "b": 3.881, "c": 15.369}, "sites": [["V", "2a", 0, 0, 0], ["V", "4j", 0.5, 0, 0.365], ["Rh", "4i", 0, 0, 0.2527], ["Pt", "2c", 0.5, 0.5, 0], ["Pt", "4j", 0.5, 0, 0.1221]], "relaxed_in": "r²SCAN", "starting_structure": "a calculated one from the Alexandria database"}, "values": {"sites": {"V1": {"Vzz_1e21_V_per_m2": 2.79, "asymmetry": 0.65, "isotope": "51V", "quadrupole_coupling_size_MHz": 3.51, "highest_NQR_line_MHz": 0.718}, "V2": {"Vzz_1e21_V_per_m2": 1.03, "asymmetry": 0.17, "isotope": "51V", "quadrupole_coupling_size_MHz": 1.29, "highest_NQR_line_MHz": 0.276}, "Rh": {"Vzz_1e21_V_per_m2": -1.7, "asymmetry": 0.62}, "Pt1": {"Vzz_1e21_V_per_m2": 3.75, "asymmetry": 0.49, "Vzz_axis": "along a"}, "Pt2": {"Vzz_1e21_V_per_m2": 8.53, "asymmetry": 0.3, "Vzz_axis": "along a"}}}, "ground_state": {"method": "r²SCAN", "program": "dft", "energy_above_hull_meV_per_atom": 34, "magnetic_order": "antiferromagnetic"}, "notes_on_the_results": {"notes": ["By Löwdin's projections in the DFT code, Pt1's d orbitals hold 8.90 electrons, and dxy + dx²−y² − (dxz + dyz)/2 − dz² is −0.05, with z along the axis of Vzz; Pt2's d orbitals hold 8.90 electrons, and dxy + dx²−y² − (dxz + dyz)/2 − dz² is −0.02, with z along the axis of Vzz. These counts move charge from anions to cations, so they compare only between sites with like neighbours, and to about 0.03 electron. A positive imbalance makes Vzz more positive, but uneven p orbitals, which aren't counted, often outweigh it.", "The gradient at Pt1 and Pt2 is what is left of large parts that cancel.", "At V1, V2 and Rh, a coarser mesh of k-points may change the gradient by up to a quarter, or by 0.04 × 10²¹ V/m² where it is small.", "We haven't compared a gradient at Pt1 and Pt2 with measurement, so the known error doesn't cover it."]}, "run_times": {"this_property": ["r²SCAN single point with electric field gradients (16 atoms, 840 k-points, spin-polarised): 5.8 min on 16 vCPUs (Intel Xeon).", "r²SCAN single point with electric field gradients on a coarser k-mesh as a check (16 atoms, 400 k-points, spin-polarised): 2.2 min on 16 vCPUs (Intel Xeon).", "r²SCAN single point (16 atoms, 400 k-points, spin-polarised): 3.2 min on 16 vCPUs (Intel Xeon).", "Together these used 3.0 vCPU-hours."]}}